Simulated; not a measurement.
{"formula": "Ni2Pt3Cu", "space_group": "P4/mmm", "property": "orbital make-up of the electronic states", "method": {"name": "r²SCAN, with Löwdin's projections of the states", "program": "our DFT code", "known_error": "In our tests on 61 crystals, our DFT code and VASP agreed within 0.05 eV on a centre and 1 point on a share nine times in ten, but another choice of orbitals often changes a share by 10 to 60% of itself, and typically moves a centre by 0.1 eV, or by 0.3 for an early metal's d and 0.7 for a metal's p."}, "notes": ["Our DFT code projects the states on free atoms' orbitals, made orthogonal by Löwdin's method, and our own script averages over energy, so counts and shares are approximate.", "A shell's centre is the mean energy of the middle 80% of its filled states, over all its element's atoms, and its marks are the means around their 10% and 90% points. Its count includes its share of the bonds, so a formally empty shell has one too.", "Energies are from the Fermi level, and states are counted down to −12 eV. A shell may have gaps between its marks, so its centre is a mean and needn't be a level. Weight in a distant band can pull a mark far out, and the centre too.", "Densities of states are of both spins, and are converged to about 5%, except beside narrow peaks and in dips. Those at the Fermi level are averaged over about 0.1 eV, so beside a steep edge they take in its tail.", "The rest of the states lies in shells that aren't named, such as most elements' outer s, or in no orbital, as between the atoms. Most metals' empty p shells aren't projected on, so their neighbours' counts and shares take in part of that weight.", "These states are calculated without spin–orbit coupling, which would split Pt 5d.", "The remaining notes are on the crystal's structure and ground state.", "r²SCAN can give a metal moments that are too large, or that the real one lacks, and can choose the wrong order."], "structure": {"cell": {"a": 2.726, "c": 10.705}, "sites": [["Ni", "2g", 0, 0, 0.1663], ["Pt", "1c", 0.5, 0.5, 0], ["Pt", "2h", 0.5, 0.5, 0.3295], ["Cu", "1b", 0, 0, 0.5]], "relaxed_in": "r²SCAN", "starting_structure": "a calculated one from the Alexandria database"}, "values": {"filled_shells": {"Ni 3d": {"electrons_per_atom": 8.7, "centre_eV": -2.16, "lower_mark_eV": -4.5, "upper_mark_eV": -0.6}, "Pt 5d": {"electrons_per_atom": 9.0, "centre_eV": -3.53, "lower_mark_eV": -5.9, "upper_mark_eV": -0.9}, "Cu 3d": {"electrons_per_atom": 9.7, "centre_eV": -2.48, "lower_mark_eV": -4.4, "upper_mark_eV": -1.1}}, "states_at_the_fermi_level_per_eV_per_atom": 0.82, "mean_states_per_eV_per_atom_in_ranges_from_the_fermi_level": {"−1.5 to 0 eV": 1.56, "−0.3 to 0 eV": 0.91, "0 to 0.3 eV": 0.77, "0 to 1.5 eV": 0.53}, "shares_at_the_fermi_level_percent": {"Ni 3d": 48, "Pt 5d": 34, "Cu 3d": 6, "the rest": 12}, "states_at_the_fermi_level_per_eV_per_atom_of_its_element": {"Ni 3d": 1.18, "Pt 5d": 0.56, "Cu 3d": 0.27}}, "ground_state": {"method": "r²SCAN", "program": "our DFT code", "energy_above_hull_meV_per_atom": 6, "magnetic_order": "ferromagnetic"}, "notes_on_the_results": {"notes": ["Within 1.5 eV of the Fermi level the density of states, per eV and atom and averaged over about 0.1 eV, is highest (2.37) at −1.40 eV. Within 1.5 eV of the Fermi level it is lowest (0.21) at the upper end of that range."]}, "run_times": {"this_property": ["Our DFT code, r²SCAN single point with density of states (6 atoms, 676 k-points, 3,456-point k-mesh for the density of states, spin-polarised): 28 s on 16 vCPUs (AMD EPYC)."]}}